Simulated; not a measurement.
{"formula": "KNa2MgH5", "space_group": "Immm", "property": "effective masses", "method": {"name": "r²SCAN without spin–orbit coupling or phonons, as the bare bands' conductivity masses, averaged over each edge's carriers at 300 K", "program": "The DFT code and BoltzTraP2 26.3.1", "known_error": "In our tests against HSE06 with spin–orbit coupling, r²SCAN's mean masses were 8% off for the electrons of 12 semiconductors and 13% off for the holes of nine, which were mostly too light."}, "notes": ["A carrier's mass is the harmonic mean over directions.", "The distance to the next band is the least at one k-point, among the states within 0.1 eV of the edge.", "Coordinates of k are in the reciprocal axes of the conventional cell.", "The remaining notes are on the crystal's structure and ground state.", "The gap in r²SCAN is typically 20 to 30% too narrow, by our tests."], "structure": {"cell": {"a": 3.821, "b": 5.875, "c": 11.141}, "sites": [["K", "2a", 0, 0, 0], ["Na", "4j", 0.5, 0, 0.2839], ["Mg", "2c", 0.5, 0.5, 0], ["H", "2d", 0.5, 0, 0.5], ["H", "8l", 0, 0.2318, 0.3689]], "relaxed_in": "r²SCAN", "starting_structure": "a calculated one from the Alexandria database"}, "values": {"electron_mass_mₑ": 0.56, "electron_masses_by_direction_mₑ": {"along c": 0.45, "along a": 0.52, "along b": 0.85}, "electron_density_of_states_mass_mₑ": 0.9, "effective_density_of_conduction_states_at_300_K_per_cm3": 2.2e+19, "conduction_bottom_at": "near k = (0.33, 0, 0)", "distance_to_the_next_conduction_band_eV": 0.98, "hole_mass_mₑ": 1.1, "hole_masses_by_direction_mₑ": {"along b": 0.75, "along c": 1.1, "along a": 2.4}, "hole_density_of_states_mass_mₑ": 2.0, "effective_density_of_valence_states_at_300_K_per_cm3": 6.8e+19, "valence_top_at": "near k = (0.33, 0, 1)", "distance_to_the_next_valence_band_eV": 0.77}, "ground_state": {"method": "r²SCAN", "program": "dft", "energy_above_hull_meV_per_atom": 24, "magnetic_order": "none"}, "run_times": {"this_property": ["r²SCAN single point with band energies, 3 runs (9 atoms, 64 k-points): from 3 s (bands at 26 k-points) to 10 s (bands at 77 k-points) on 4 vCPUs, summing to 18 s.", "r²SCAN single point with band energies, 4 runs (9 atoms, 64 k-points): from 4 s (bands at 320 k-points) to 7 s (bands at 263 k-points) on 16 vCPUs, summing to 21 s.", "BoltzTraP2, band interpolation and Boltzmann transport (9 atoms, 3 bands, 621 irreducible k-points): 26 s on 4 vCPUs (AMD EPYC).", "Together these used 8.5 vCPU-minutes."]}}